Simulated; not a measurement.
{"material": "amorphous B₀.₈Si₀.₂O₁.₆ on monolayer MoS₂", "family": "amorphous insulators on monolayer channels", "design": {"channel": "MoS2", "host": "B", "guest": "Si", "share": 0.2, "nitrogen": 0}, "what": "one cell of amorphous B₀.₈Si₀.₂O₁.₆", "formula": "B40O80Si10", "method": "Quenched from the melt with the learned potential PET-MAD, which also gave the vibrations, and relaxed with its cell in r²SCAN (our DFT code). The gap with vibrations is from one snapshot, so its difference from the gap at rest is noisy. A gap is at Γ. It passes over one filled level for every 20 anions, and up to as many empty ones that are spread over fewer than ten atoms. The optical permittivity is from r²SCAN in VASP.", "check_against_measurements": {"summary": "This method failed its check, against 20 barriers for holes by photoemission on MoS₂ and WS₂ of one or more layers. A change of insulator was 1.31 eV off (root mean square), where 0.5 was allowed and predicting no change gives 1.28. The values were 1.0 eV off, and the worst, one each of TiO₂ and ZnO, 2.5 eV. Three changes of channel on silica were 0.95 eV off, against 0.57. Six conduction edges by internal photoemission were from 0.4 eV too low to 1.4 eV too high. These figures are from before hydrogen was tethered to the anions in the melt. The channel's gap, which the barrier for electrons subtracts, is unchecked, as are the density, the permittivity and the bonds.", "properties": {}}, "caveats": ["By our own rule, a cell is partly crystallised if its cations' strongest Bragg peak is over half a perfect crystal's. Glassy ones have 0.15 to 0.4 of it, and some lie between.", "The hybrid's gaps of these glasses can miss those of real films by about 2 eV either way. Silica's is 9.9 eV against a measured 8.9 (Afanas'ev and Stesmans, 2000)."], "quench_ps": 13.8, "partly_crystallised": false, "density_g_cm3": 1.65, "optical_permittivity_zz": 1.945, "gap_ev": {"r2scan": 6.699, "hse06": 7.727, "dielectric_dependent_pbe0": 11.14, "dielectric_dependent_pbe0_with_vibrations": 10.615}, "cations": {"B": {"anions_around": 3.0, "median_bond_angstrom": 1.366}, "Si": {"anions_around": 4.0, "median_bond_angstrom": 1.614}}, "largest_force_left_ev_angstrom": 0.044, "structure_from_learned_potential": {"lattice_angstrom": [[12.389, 0.0, 0.0], [0.0, 12.389, 0.0], [0.0, 0.0, 12.389]], "sites_fractional": [["O", 0.2238, 0.3561, 0.819], ["O", 0.1457, 0.5174, 0.7038], ["O", 0.8944, 0.8555, 0.2538], ["O", 0.1575, 0.0012, 0.1043], ["B", 0.6148, 0.4449, 0.493], ["O", 0.1892, 0.1797, 0.4979], ["O", 0.3572, 0.7082, 0.3313], ["O", 0.8879, 0.511, 0.4052], ["O", 0.1557, 0.6947, 0.6343], ["B", 0.2874, 0.3183, 0.8995], ["O", 0.1708, 0.4051, 0.1564], ["Si", 0.9953, 0.5822, 0.3839], ["Si", 0.6074, 0.3595, 0.0743], ["B", 0.4827, 0.5858, 0.5418], ["B", 0.0939, 0.935, 0.867], ["B", 0.7647, 0.3684, 0.7699], ["O", 0.8788, 0.2568, 0.3774], ["O", 0.0332, 0.0348, 0.2431], ["B", 0.9516, 0.0002, 0.7401], ["B", 0.3048, 0.2868, 0.3134], ["O", 0.7234, 0.7994, 0.3223], ["O", 0.4002, 0.6517, 0.5111], ["O", 0.7036, 0.2016, 0.3519], ["O", 0.711, 0.6161, 0.7511], ["B", 0.5986, 0.1929, 0.3804], ["B", 0.449, 0.8949, 0.0338], ["O", 0.8525, 0.7783, 0.6634], ["O", 0.7319, 0.6141, 0.3616], ["O", 0.9624, 0.3236, 0.139], ["O", 0.0337, 0.2922, 0.4856], ["O", 0.5454, 0.5293, 0.4716], ["B", 0.7839, 0.8548, 0.2492], ["O", 0.6049, 0.5939, 0.9096], ["O", 0.0809, 0.3713, 0.9936], ["Si", 0.8906, 0.0345, 0.5332], ["B", 0.492, 0.2884, 0.2473], ["O", 0.736, 0.3874, 0.0676], ["B", 0.1748, 0.3764, 0.0508], ["O", 0.6669, 0.8388, 0.9835], ["O", 0.474, 0.0934, 0.9325], ["B", 0.7988, 0.552, 0.7667], ["B", 0.381, 0.1536, 0.9342], ["O", 0.1898, 0.0249, 0.3842], ["O", 0.8814, 0.5771, 0.8351], ["O", 0.7351, 0.9168, 0.1723], ["O", 0.3713, 0.2482, 0.8794], ["B", 0.5833, 0.8141, 0.9156], ["O", 0.3422, 0.4455, 0.672], ["B", 0.3039, 0.6628, 0.2453], ["O", 0.2764, 0.5563, 0.2539], ["O", 0.7168, 0.4435, 0.451], ["O", 0.3568, 0.6177, 0.8014], ["B", 0.0284, 0.252, 0.1898], ["O", 0.5232, 0.9208, 0.1116], ["B", 0.9723, 0.7981, 0.3077], ["O", 0.9881, 0.0344, 0.4475], ["O", 0.7899, 0.7336, 0.4941], ["B", 0.6584, 0.21, 0.7436], ["O", 0.0424, 0.6218, 0.4999], ["O", 0.588, 0.2437, 0.0191], ["B", 0.1581, 0.6256, 0.7193], ["B", 0.2361, 0.713, 0.0562], ["O", 0.8678, 0.9362, 0.7724], ["O", 0.567, 0.1826, 0.4856], ["O", 0.2942, 0.1172, 0.991], ["O", 0.2374, 0.3668, 0.3517], ["O", 0.1754, 0.667, 0.8222], ["B", 0.9035, 0.6742, 0.8819], ["B", 0.2206, 0.1298, 0.4054], ["O", 0.2886, 0.1802, 0.3342], ["O", 0.7313, 0.3811, 0.877], ["B", 0.7501, 0.7178, 0.3919], ["Si", 0.0681, 0.9844, 0.3579], ["O", 0.2188, 0.6714, 0.4528], ["O", 0.8044, 0.4541, 0.7148], ["O", 0.0378, 0.848, 0.9032], ["Si", 0.5976, 0.1347, 0.9506], ["Si", 0.6499, 0.931, 0.0761], ["O", 0.746, 0.2743, 0.7181], ["B", 0.0555, 0.7588, 0.9661], ["B", 0.5779, 0.2512, 0.5702], ["B", 0.5465, 0.5005, 0.9157], ["O", 0.9648, 0.6883, 0.3126], ["O", 0.6579, 0.1527, 0.8371], ["O", 0.0482, 0.0037, 0.7933], ["O", 0.3869, 0.3205, 0.2474], ["Si", 0.219, 0.4089, 0.7006], ["O", 0.2706, 0.3508, 0.0039], ["O", 0.5809, 0.361, 0.5566], ["O", 0.1964, 0.9553, 0.9002], ["B", 0.1326, 0.2685, 0.5294], ["B", 0.8563, 0.8274, 0.7629], ["O", 0.1353, 0.7539, 0.0421], ["B", 0.6407, 0.6568, 0.8248], ["B", 0.7894, 0.3805, 0.9717], ["O", 0.5034, 0.5778, 0.6504], ["O", 0.5382, 0.4504, 0.0125], ["O", 0.0564, 0.8529, 0.3551], ["Si", 0.249, 0.9968, 0.0119], ["O", 0.9408, 0.0629, 0.6501], ["Si", 0.423, 0.525, 0.7378], ["O", 0.5674, 0.3515, 0.1973], ["O", 0.4913, 0.4601, 0.8283], ["O", 0.8505, 0.7657, 0.853], ["O", 0.9829, 0.6759, 0.9586], ["O", 0.2829, 0.7208, 0.1558], ["O", 0.898, 0.3729, 0.9637], ["O", 0.8323, 0.9172, 0.529], ["O", 0.4794, 0.8442, 0.9389], ["B", 0.9872, 0.2676, 0.389], ["B", 0.9799, 0.3564, 0.0343], ["B", 0.7784, 0.5239, 0.4065], ["O", 0.049, 0.2545, 0.2982], ["B", 0.2755, 0.6518, 0.8672], ["O", 0.6659, 0.0478, 0.0196], ["O", 0.0803, 0.5068, 0.3209], ["O", 0.6064, 0.7609, 0.8209], ["O", 0.5768, 0.2045, 0.671], ["O", 0.2956, 0.6687, 0.9739], ["O", 0.0811, 0.1761, 0.1268], ["O", 0.1702, 0.3282, 0.6135], ["O", 0.8033, 0.1233, 0.4958], ["B", 0.1404, 0.6617, 0.529], ["B", 0.3279, 0.6769, 0.4328], ["O", 0.3429, 0.9164, 0.0501], ["O", 0.5202, 0.1984, 0.3037], ["B", 0.7962, 0.1946, 0.4114], ["B", 0.0927, 0.0708, 0.1582], ["B", 0.8252, 0.8128, 0.5623], ["Si", 0.1915, 0.4608, 0.2716]]}, "structure_after_r2scan": {"lattice_angstrom": [[12.773, 0.019, -0.398], [0.019, 12.64, 0.344], [-0.398, 0.344, 12.447]], "sites_fractional": [["O", 0.2008, 0.3424, 0.8092], ["O", 0.1549, 0.5028, 0.6718], ["O", 0.8886, 0.8598, 0.2721], ["O", 0.1456, 0.0059, 0.0767], ["B", 0.6371, 0.4347, 0.4975], ["O", 0.1897, 0.1736, 0.4843], ["O", 0.3683, 0.6562, 0.3042], ["O", 0.8948, 0.5123, 0.4022], ["O", 0.1881, 0.6752, 0.6014], ["B", 0.2615, 0.3179, 0.9005], ["O", 0.1367, 0.3971, 0.1421], ["Si", 0.9976, 0.578, 0.3695], ["Si", 0.593, 0.3706, 0.0991], ["B", 0.4901, 0.5496, 0.5298], ["B", 0.1276, 0.9093, 0.8479], ["B", 0.7289, 0.4122, 0.7983], ["O", 0.8825, 0.2542, 0.3686], ["O", 0.0321, 0.0169, 0.2164], ["B", 0.9908, 0.9937, 0.7215], ["B", 0.2974, 0.2952, 0.3061], ["O", 0.7274, 0.7993, 0.3388], ["O", 0.4004, 0.6012, 0.4912], ["O", 0.705, 0.2133, 0.3591], ["O", 0.6802, 0.6675, 0.7812], ["B", 0.6118, 0.2035, 0.4052], ["B", 0.4406, 0.9163, 0.0695], ["O", 0.8653, 0.7862, 0.6771], ["O", 0.7406, 0.6173, 0.3831], ["O", 0.9471, 0.2944, 0.1355], ["O", 0.0394, 0.2855, 0.4759], ["O", 0.5628, 0.5116, 0.4664], ["B", 0.7815, 0.8602, 0.2685], ["O", 0.5749, 0.6126, 0.9253], ["O", 0.0448, 0.3521, 0.9839], ["Si", 0.9108, 0.0271, 0.516], ["B", 0.4891, 0.3083, 0.2749], ["O", 0.7195, 0.3881, 0.0915], ["B", 0.1388, 0.3658, 0.0392], ["O", 0.6455, 0.8636, 0.0093], ["O", 0.4649, 0.1154, 0.9468], ["B", 0.7579, 0.5932, 0.7912], ["B", 0.3694, 0.1655, 0.9362], ["O", 0.183, 0.0324, 0.3645], ["O", 0.8469, 0.6022, 0.8567], ["O", 0.7299, 0.9287, 0.1949], ["O", 0.357, 0.2673, 0.8963], ["B", 0.557, 0.8392, 0.9474], ["O", 0.3442, 0.4237, 0.6881], ["B", 0.3098, 0.6376, 0.2109], ["O", 0.2393, 0.5572, 0.2089], ["O", 0.7376, 0.4419, 0.4651], ["O", 0.3703, 0.617, 0.7631], ["B", 0.0254, 0.2347, 0.1876], ["O", 0.5202, 0.9373, 0.1439], ["B", 0.9727, 0.7989, 0.311], ["O", 0.9888, 0.0308, 0.4196], ["O", 0.8089, 0.7317, 0.5096], ["B", 0.6551, 0.2386, 0.7772], ["O", 0.0633, 0.6065, 0.4794], ["O", 0.5642, 0.256, 0.0551], ["B", 0.1771, 0.6063, 0.6876], ["B", 0.2691, 0.6927, 0.0196], ["O", 0.9048, 0.947, 0.7639], ["O", 0.6073, 0.1697, 0.5115], ["O", 0.2807, 0.1139, 0.964], ["O", 0.2275, 0.3724, 0.332], ["O", 0.1931, 0.641, 0.7914], ["B", 0.9023, 0.688, 0.8878], ["B", 0.2137, 0.1335, 0.3895], ["O", 0.2783, 0.1896, 0.323], ["O", 0.7007, 0.4229, 0.9036], ["B", 0.7604, 0.7178, 0.41], ["Si", 0.0677, 0.9814, 0.3396], ["O", 0.2303, 0.6459, 0.4193], ["O", 0.7483, 0.501, 0.7374], ["O", 0.0767, 0.8149, 0.8583], ["Si", 0.5815, 0.1591, 0.9804], ["Si", 0.6386, 0.949, 0.1024], ["O", 0.7276, 0.3162, 0.7558], ["B", 0.083, 0.7328, 0.936], ["B", 0.6051, 0.2424, 0.5871], ["B", 0.5355, 0.5126, 0.93], ["O", 0.9667, 0.6913, 0.307], ["O", 0.6461, 0.1962, 0.8784], ["O", 0.0883, 0.9855, 0.7736], ["O", 0.3848, 0.3305, 0.2569], ["Si", 0.2206, 0.3931, 0.6905], ["O", 0.2329, 0.3475, 0.9983], ["O", 0.6069, 0.3484, 0.558], ["O", 0.2173, 0.9262, 0.9085], ["B", 0.139, 0.2594, 0.5181], ["B", 0.8791, 0.8424, 0.7688], ["O", 0.165, 0.7159, 0.0105], ["B", 0.6074, 0.6886, 0.8525], ["B", 0.763, 0.3947, 0.9944], ["O", 0.5076, 0.5361, 0.6393], ["O", 0.5293, 0.4632, 0.0296], ["O", 0.0608, 0.8511, 0.3505], ["Si", 0.248, 0.9975, 0.009], ["O", 0.9798, 0.0511, 0.6256], ["Si", 0.4281, 0.5098, 0.7322], ["O", 0.561, 0.3674, 0.2219], ["O", 0.4929, 0.4647, 0.8406], ["O", 0.8674, 0.79, 0.8653], ["O", 0.9974, 0.6688, 0.9428], ["O", 0.3243, 0.6955, 0.1178], ["O", 0.8651, 0.377, 0.9772], ["O", 0.8568, 0.9117, 0.5241], ["O", 0.4594, 0.869, 0.9752], ["B", 0.9887, 0.2582, 0.3817], ["B", 0.9526, 0.3407, 0.034], ["B", 0.7907, 0.5246, 0.4179], ["O", 0.0465, 0.2341, 0.2964], ["B", 0.2953, 0.6433, 0.831], ["O", 0.6493, 0.0672, 0.0479], ["O", 0.0644, 0.5031, 0.298], ["O", 0.568, 0.7882, 0.8553], ["O", 0.5963, 0.2044, 0.6917], ["O", 0.3242, 0.6653, 0.9342], ["O", 0.087, 0.1734, 0.1274], ["O", 0.1845, 0.314, 0.5998], ["O", 0.8209, 0.1148, 0.4848], ["B", 0.1623, 0.6422, 0.4995], ["B", 0.3356, 0.6343, 0.4053], ["O", 0.3406, 0.9442, 0.0871], ["O", 0.5187, 0.2314, 0.3518], ["B", 0.8039, 0.1942, 0.4063], ["B", 0.0905, 0.0657, 0.1403], ["B", 0.8439, 0.8131, 0.5701], ["Si", 0.1688, 0.46, 0.2475]]}, "run_times": ["r²SCAN and HSE06 on the channel in our DFT code, 2 runs (3 to 12 atoms): 8 to 30 s each on 16 vCPUs (AMD EPYC, Intel Xeon).", "melt, quench and vibrations of the glass with PET-MAD, 6 runs (130 atoms): 3,027 to 3,882 s each on 4 vCPUs (AMD EPYC).", "r²SCAN relaxation of the glass in our DFT code, 6 runs (130 atoms): 197 to 810 s each on 16 vCPUs (AMD EPYC, Intel Xeon).", "levels of the glass in our DFT code, once with HSE06 and twice with dielectric-dependent PBE0, 6 runs (130 atoms): 247 to 446 s each on 16 vCPUs (AMD EPYC).", "melt and quench of the film with PET-MAD, 16 runs (155 atoms): 1,628 to 8,226 s each on 4 vCPUs (AMD EPYC, Intel Xeon).", "relaxation of the sheet on the film with PET-MAD and D3, 16 runs (191 atoms): 598 to 1,290 s each on 4 vCPUs (AMD EPYC).", "r²SCAN+rVV10 relaxation of the stack in our DFT code, 16 runs (191 atoms): 66 to 151 s each on 16 vCPUs (AMD EPYC, Intel Xeon)."]}